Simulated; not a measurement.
{"formula": "MnInF3", "space_group": "Ama2", "property": "lattice thermal conductivity", "of": {"temperature_K": 300}, "method": {"name": "harmonic phonons by finite displacements in r²SCAN+U", "program": "Our DFT code for the forces and phonopy 4.13 for the interpolation, with our own scripts for the force constants and sums", "known_error": "In our tests of r²SCAN, 11 of 136 crystals with a measured structure had an imaginary mode, and in 7 crystals whose lowest mode was at 20i to 73i cm⁻¹, VASP's lay within 9 cm⁻¹ of it."}, "notes": ["Its magnetic state has less symmetry than its space group, as has any distortion that comes with it, which can split modes, and where it makes two kinds of one named point, the softer is listed.", "Wavevectors q are in the reciprocal axes of the conventional cell.", "The remaining notes are on the crystal's structure and ground state.", "In our tests on five chlorides and bromides, the gap in r²SCAN with a U was up to 1.5 eV too narrow. We have tested no fluoride, whose gap may be several eV too narrow.", "r²SCAN+U can choose the wrong magnetic order, or give one to a crystal that really has none."], "caution": "The crystal's structure or ground state is in some doubt; see the notes after the results.", "values": {"conductivity_W_per_m_K": null}, "structure": {"cell": {"a": 4.039, "b": 13.65, "c": 6.732}, "sites": [["Mn", "4b", 0.25, 0.0995, 0], ["In", "4b", 0.25, 0.3737, 0.0018], ["F", "4b", 0.25, 0.1149, 0.2984], ["F", "4b", 0.25, 0.2266, 0.8555], ["F", "4b", 0.25, 0.4398, 0.4938]], "relaxed_in": "r²SCAN+U (U = 1.7 eV on Mn)", "starting_structure": "a calculated one from the Alexandria database"}, "ground_state": {"method": "r²SCAN+U", "program": "our DFT code", "energy_above_hull_meV_per_atom": 126, "magnetic_order": "antiferromagnetic"}, "notes_on_the_results": {"notes": ["No conductivity was calculated, since the Boltzmann equation needs every phonon to be real.", "There are imaginary modes at 3 of the 6 wavevectors that were calculated. The lowest calculated mode is 28i cm⁻¹ at q = (1/2, 1/2, 1/2). It has 60% of its kinetic energy on F and 34% on In. F moves furthest. So the crystal would distort at 0 K, unless zero-point motion prevents it. Heat can make such a structure stable, which harmonic phonons can't show.", "The remaining notes are on the crystal's structure and ground state.", "Another structure of this formula, one from the Materials Project in space group R3m, lies 72 meV per atom below the crystal."]}, "run_times": {"this_property": ["Our DFT code, r²SCAN+U single point, 138 runs (spin-polarised): from 6 s (20 atoms, 48 k-points) to 83 s (40 atoms, 24 k-points) on 16 vCPUs, summing to 72 min.", "Our DFT code, PBEsol+U single point (20 atoms, 36 k-points, spin-polarised): 18 s on 4 vCPUs (Intel Xeon).", "Our DFT code, PBEsol+U relaxation, 2 runs (20 atoms, spin-polarised): 29 s (120 k-points, 2 steps) and 35 s (36 k-points, 10 steps) on 16 vCPUs (Intel Xeon).", "Our DFT code, PBEsol+U single point with band energies, 4 runs (20 atoms, 120 k-points, spin-polarised): from 11 s (bands at 19 k-points) to 41 s (bands at 65 k-points) on 16 vCPUs, summing to 1.7 min.", "Our DFT code, PBEsol+U DFPT permittivity and Born charges with their ground state (20 atoms, 48 k-points, further k-points of its own for the field's response, spin-polarised): 29 s on 16 vCPUs (AMD EPYC).", "phonopy, phonon spectrum and thermal properties from given force constants (10 atoms): 3 s on 4 vCPUs (Intel Xeon).", "phonopy, phonon density of states from given force constants (10 atoms): 2 s on 4 vCPUs (Intel Xeon).", "Together these used 20 vCPU-hours."]}}